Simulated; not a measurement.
{"formula": "TiVCP", "space_group": "P-3m1", "property": "Bader charges", "method": {"name": "r²SCAN, with Bader's analysis of the density", "program": "our DFT code", "known_error": "In our tests on over 100 crystals, our DFT code's and VASP's mean charges of an element differed by 0.01 e in the median, and by about 0.3 e at most, in perchlorates, where our DFT code's match a calculation with all the electrons."}, "notes": ["Sites are numbered by element in the order of the structure's list, and are given only where an element's atoms differ by 0.05 e or more.", "A Bader charge is not an oxidation state: in a salt it's usually smaller, and in an alloy it also counts how the atoms share the space.", "Our own script averages the atoms' charges, and gives any maximum of the density on a bond between two like atoms of a non-metal or metalloid to those atoms.", "Electrons between the atoms, as in an electride, count as an atom's unless the density has a maximum there."], "values": {"mean_charges_e": {"Ti": 1.61, "V": 1.41, "C": -1.84, "P": -1.18}, "charges_of_unlike_sites_e": {"C1": -1.96, "C2": -1.73}, "mean_basin_volumes_Å3": {"Ti": 8.6, "V": 8.3, "C": 12.1, "P": 18.0}}, "structure": {"cell": {"a": 3.117, "c": 11.174}, "sites": [["Ti", "2d", "1/3", "2/3", 0.1044], ["V", "2d", "1/3", "2/3", 0.4061], ["C", "1a", 0, 0, 0], ["C", "1b", 0, 0, 0.5], ["P", "2d", "1/3", "2/3", 0.7386]], "relaxed_in": "r²SCAN", "starting_structure": "a calculated one from the Open Quantum Materials Database"}, "ground_state": {"method": "r²SCAN", "program": "our DFT code", "energy_above_hull_meV_per_atom": 0, "magnetic_order": "none"}, "run_times": {"this_property": ["Our DFT code, r²SCAN single point with Bader charges (8 atoms, 1,215 k-points): 16 s on 4 vCPUs (AMD EPYC)."]}}